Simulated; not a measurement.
{"material": "amorphous Sb₄₈Se₅₂", "nominal_atomic_percent": {"Sb": 48.0, "Se": 52.0}, "how_its_cells_were_made": "A learned potential (a NEP) cooled 6 melts of about 100 atoms (starting temperature 1200 K) at 0.7 K/ps, under 0.3 GPa, and another, PET-MAD, annealed them. VASP, in r²SCAN+rVV10 without spin, then relaxed each glass's atoms and volume at 0 K. The melts were cooled under a load, which was chosen to bring six trial glasses near their measured densities. So fast a quench leaves more disorder than a real glass has, and the composition may really crystallise or unmix.", "cell": "Number 4 of 5. One cell's values scatter about the glass's.", "atoms_in_the_cell": {"Sb": 48, "Se": 52}, "structure": {"method": "A learned potential's quench, last relaxed in r²SCAN+rVV10 by our DFT code.", "cubic_cell_side_angstrom": 14.426, "positions_angstrom": {"Sb": [[2.22, 7.51, 0.1], [12.1, 2.36, 0.97], [5.04, 3.74, 13.6], [8.3, 3.9, 7.83], [11.99, 6.59, 8.65], [4.22, 0.4, 3.97], [5.55, 11.91, 9.9], [1.9, 11.05, 8.37], [4.08, 13.98, 1.04], [11.04, 8.58, 3.39], [13.3, 11.12, 11.16], [8.96, 10.66, 12.84], [7.62, 2.02, 1.98], [7.57, 13.86, 3.31], [8.38, 1.3, 5.39], [10.91, 14.11, 11.5], [2.67, 11.27, 12.99], [4.26, 10.3, 2.62], [5.96, 7.76, 7.63], [7.3, 7.88, 1.28], [11.68, 10.15, 6.8], [11.19, 9.19, 11.63], [8.74, 10.16, 9.12], [11.59, 12.89, 3.75], [9.47, 1.36, 8.92], [0.32, 10.58, 4.56], [0.99, 3.77, 12.53], [4.05, 4.64, 9.7], [2.02, 2.6, 6.64], [8.99, 4.17, 13.69], [5.78, 0.12, 7.14], [12.42, 6.16, 14.2], [14.41, 6.23, 3.33], [1.17, 7.54, 10.25], [3.05, 3.89, 2.5], [4.24, 7.2, 4.25], [10.44, 2.91, 4.18], [14.04, 4.67, 7.93], [4.17, 11.47, 5.31], [14.04, 0.85, 9.67], [9.52, 5.5, 9.95], [3.26, 0.62, 11.33], [9.69, 12.94, 1.53], [12.43, 1.59, 5.85], [8.79, 7.08, 4.65], [10.32, 5.05, 6.07], [14.36, 14.25, 13.9], [12.56, 9.04, 14.21]], "Se": [[4.57, 2.42, 7.25], [12.95, 8.23, 5.64], [3.0, 5.6, 11.96], [3.83, 13.45, 8.59], [6.48, 9.12, 3.51], [13.55, 0.59, 2.03], [2.01, 12.75, 4.77], [0.86, 0.33, 7.43], [6.89, 5.56, 13.21], [7.32, 9.41, 11.19], [1.0, 8.46, 2.23], [2.42, 1.82, 13.67], [9.93, 14.22, 6.84], [6.54, 1.58, 14.06], [13.82, 3.87, 5.34], [9.95, 3.33, 11.42], [13.48, 11.97, 6.38], [2.07, 12.29, 1.06], [8.22, 5.78, 2.48], [0.46, 9.02, 12.97], [4.44, 6.26, 1.8], [2.86, 9.48, 6.44], [4.11, 9.19, 13.86], [6.82, 11.14, 7.66], [14.19, 9.49, 9.01], [12.06, 2.5, 8.26], [5.41, 2.87, 11.18], [5.61, 2.67, 3.64], [8.64, 7.89, 7.8], [5.8, 12.02, 1.41], [11.88, 6.06, 2.37], [4.65, 13.02, 12.62], [9.49, 9.34, 1.33], [8.67, 12.82, 11.4], [5.84, 5.84, 5.88], [1.08, 13.47, 11.21], [10.05, 10.94, 4.83], [1.95, 1.69, 4.12], [10.0, 0.85, 0.35], [12.06, 12.79, 9.49], [13.05, 1.94, 12.89], [13.21, 11.32, 2.54], [2.55, 5.17, 4.69], [12.19, 12.64, 13.41], [1.68, 6.47, 7.89], [3.61, 10.04, 10.11], [13.47, 6.09, 10.87], [6.95, 0.52, 9.39], [0.63, 4.53, 1.45], [10.02, 6.52, 13.37], [1.48, 2.77, 10.15], [5.99, 6.37, 9.82]]}}, "density": {"method": "The volume that VASP's r²SCAN+rVV10 gave after the learned potential's quench.", "known_error": "It was about 4% under the measured density in 32 chalcogenide glasses and films.", "g_per_cm3": 5.5}, "thermal_conductivity": {"method": "Calculated by the harmonic theory of Allen and Feldman, in r²SCAN+rVV10 without spin, by our plane-wave PAW DFT code. That relaxed the cell's atoms again at its volume, to 0.003 eV/Å, and found its force constants by perturbation theory, at 300 eV and Γ. They were interpolated to 4×4×4 wavevectors, with the long-ranged forces of the Born charges. A mode's diffusivity sums its couplings to the others by the heat flux, and we gave that sum's delta function a Gaussian's standard deviation of 0.33 meV, which is four spacings of the lower half of the modes. The modes have Bose–Einstein statistics, and the structure is frozen at every temperature. Anharmonicity, the long free paths of sound waves, any electrons' heat and a film's interfaces are left out.", "known_error": "It usually reads low, and it failed its check on changes. For about 35 chalcogenide glasses and films at room temperature, it gave a median of about 0.75 of the measured value, and 0.6 to 1.15 for eight in ten. Most bulk selenides read about 0.7, as did Ge₂Sb₂Te₅, the best-measured film, while one laboratory's films and two Te-rich glasses mostly read high. It followed the changes among bulk Ge–Ga–Se glasses, but among like tellurides it did worse than assuming none. Other temperatures are unchecked, and many such glasses soften or crystallise below 600 K.", "at_300_k_w_per_m_k": 0.192, "along_x_y_and_z_at_300_k_w_per_m_k": [0.197, 0.188, 0.193], "by_temperature_w_per_m_k": {"100 K": 0.171, "150 K": 0.184, "200 K": 0.189, "250 K": 0.191, "300 K": 0.192, "400 K": 0.194, "500 K": 0.194, "600 K": 0.195}}, "dielectric_response": {"method": "Perturbation theory in r²SCAN+rVV10 by our DFT code, on one shifted k-point, with the ions' part from the harmonic modes at Γ. One soft mode can dominate that part in a cell.", "known_error": "These weren't checked against measurements, and defect levels in a quenched cell's gap can inflate them. In 99 chalcogenide cells the electronic constant was a median 6% above that of a method in VASP, and the static one 9%. In this cell, the program warned that the k-points may be too few for this response.", "electronic_dielectric_constant": 14.4, "static_dielectric_constant": 34.4, "mean_born_charges_e": {"Sb": 2.78, "Se": -2.57}}, "notes_on_the_results": {"remarks": ["One melt gave no relaxation. The relaxation stalled."]}, "run_times": ["r²SCAN+rVV10 relaxation, perturbation theory with a field and Allen–Feldman sums in our DFT code (100 atoms): 1,073 s on 16 vCPUs (AMD EPYC)."]}